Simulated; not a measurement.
{"series": "on hydroxylated hexagonal La₂O₃(0001), with 10.0 OH per nm²: first HfL₄ binds at O–H and loses L as HL; and in this step the grafted group loses L as HL to another O–H", "what_changes": "the ligand L", "about": "These values are gathered from the members' own records, and the series may have further members that aren't given here. A pair of members is compared in the methods that have both. The methods disagree on it if two put it in opposite orders, each by more than any stated margin, and it's otherwise too close to tell if one is within that margin. Signs are counted likewise. A percentage is null where the mean size is within the margin. Agreement between methods doesn't show that they're right.", "quantities": [{"quantity": "the barrier from the lowest earlier minimum on the surface to the saddle, in eV"}, {"quantity": "the largest rise on the whole way from the reactants to the products, any desorption included, in eV", "methods_and_checks": ["Plane-wave PAW DFT on slabs in the DFT code, with no zero-point terms. A learned potential proposed the structures, r²SCAN+rVV10 converged them, and any other method is a single point on those. This sort of step missed our check against measurements. Against 4 measured apparent activation energies, of silanes with silica's OH and of water with Al–CH₃, with zero-point terms added, r²SCAN+rVV10 was off by 0.27 eV on average (31% of their mean size), and too low in 2. On the same structures the error was 0.26 eV (30%) in HSE06-D3(BJ), 0.28 eV (33%) in rev-vdW-DF2, 0.48 eV (56%) in RPBE. Of 5 differences over 0.3 eV between those cases, r²SCAN+rVV10 had the right sign in 3, and was off by 0.45 eV (55%) on average. One reference was measured in supercritical CO₂, and one is our slope through two measured rates. No barrier of a metal precursor, or on a nitride, was checked. As a rough test of energies, one molecule's ligand exchanges in r²SCAN+rVV10 released this share of a whole cycle's measured heat, which includes the film's condensation: 72% for Al₂O₃. RPBE has no dispersion term, so can put a state that dispersion binds, as it does a large adsorbed molecule, far too high. The methods' agreement is therefore also counted without it."], "members": [{"member": "Cl", "note": "Its own record lists a doubt.", "r²SCAN+rVV10": 2.18, "HSE06-D3(BJ)": 2.15, "rev-vdW-DF2": 1.87, "RPBE": 1.4, "ωB97M-V": 2.31}, {"member": "NEtMe", "r²SCAN+rVV10": 0.86, "HSE06-D3(BJ)": 0.84, "rev-vdW-DF2": 0.69, "RPBE": 0.47, "ωB97M-V": 0.96}, {"member": "NMe₂", "r²SCAN+rVV10": 0.73, "HSE06-D3(BJ)": 0.68, "rev-vdW-DF2": 0.59, "RPBE": 0.18, "ωB97M-V": 0.79}], "agreement": {"margin": 0.03, "all methods but RPBE": {"on_each_member's_sign": {"agree": 3, "disagree": 0}, "on_each_pair's_order": {"agree": 3, "disagree": 0}}, "all methods": {"on_each_member's_sign": {"agree": 3, "disagree": 0}, "on_each_pair's_order": {"agree": 3, "disagree": 0}}, "HSE06-D3(BJ) against r²SCAN+rVV10": {"on_each_member's_sign": {"agree": 3, "disagree": 0}, "on_each_pair's_order": {"agree": 3, "disagree": 0}, "mean_difference": -0.0333, "mean_absolute_difference_as_percent_of_the_mean_size": 2.7, "mean_absolute_difference_in_changes_between_members_as_percent_of_their_mean_size": 2.1}, "rev-vdW-DF2 against r²SCAN+rVV10": {"on_each_member's_sign": {"agree": 3, "disagree": 0}, "on_each_pair's_order": {"agree": 3, "disagree": 0}, "mean_difference": -0.207, "mean_absolute_difference_as_percent_of_the_mean_size": 16.4, "mean_absolute_difference_in_changes_between_members_as_percent_of_their_mean_size": 11.7}, "ωB97M-V against r²SCAN+rVV10": {"on_each_member's_sign": {"agree": 3, "disagree": 0}, "on_each_pair's_order": {"agree": 3, "disagree": 0}, "mean_difference": 0.0967, "mean_absolute_difference_as_percent_of_the_mean_size": 7.7, "mean_absolute_difference_in_changes_between_members_as_percent_of_their_mean_size": 4.8}, "RPBE against r²SCAN+rVV10": {"on_each_member's_sign": {"agree": 3, "disagree": 0}, "on_each_pair's_order": {"agree": 3, "disagree": 0}, "mean_difference": -0.573, "mean_absolute_difference_as_percent_of_the_mean_size": 45.6, "mean_absolute_difference_in_changes_between_members_as_percent_of_their_mean_size": 26.9}}}, {"quantity": "the reaction energy, in eV", "methods_and_checks": ["Plane-wave PAW DFT on slabs in the DFT code, with no zero-point terms. A learned potential proposed the structures, r²SCAN+rVV10 converged them, and any other method is a single point on those. This sort of step missed our check against measurements. Against 4 measured apparent activation energies, of silanes with silica's OH and of water with Al–CH₃, with zero-point terms added, r²SCAN+rVV10 was off by 0.27 eV on average (31% of their mean size), and too low in 2. On the same structures the error was 0.26 eV (30%) in HSE06-D3(BJ), 0.28 eV (33%) in rev-vdW-DF2, 0.48 eV (56%) in RPBE. Of 5 differences over 0.3 eV between those cases, r²SCAN+rVV10 had the right sign in 3, and was off by 0.45 eV (55%) on average. One reference was measured in supercritical CO₂, and one is our slope through two measured rates. No barrier of a metal precursor, or on a nitride, was checked. As a rough test of energies, one molecule's ligand exchanges in r²SCAN+rVV10 released this share of a whole cycle's measured heat, which includes the film's condensation: 72% for Al₂O₃. RPBE has no dispersion term, so can put a state that dispersion binds, as it does a large adsorbed molecule, far too high. The methods' agreement is therefore also counted without it."], "members": [{"member": "Cl", "note": "Its own record lists a doubt.", "r²SCAN+rVV10": 1.8, "HSE06-D3(BJ)": 1.76, "rev-vdW-DF2": 1.6, "RPBE": 1.18, "ωB97M-V": 1.84}, {"member": "NEtMe", "note": "In RPBE another of its products lies lower.", "r²SCAN+rVV10": 0.26, "HSE06-D3(BJ)": 0.3, "rev-vdW-DF2": 0.15, "RPBE": -0.83, "ωB97M-V": 0.35}, {"member": "NMe₂", "r²SCAN+rVV10": 0.25, "HSE06-D3(BJ)": 0.25, "rev-vdW-DF2": 0.06, "RPBE": -0.93, "ωB97M-V": 0.33}], "agreement": {"margin": 0.03, "all methods but RPBE": {"on_each_member's_sign": {"agree": 3, "disagree": 0}, "on_each_pair's_order": {"agree": 2, "disagree": 0, "too_close_to_tell": 1}}, "all methods": {"on_each_member's_sign": {"agree": 1, "disagree": 2}, "on_each_pair's_order": {"agree": 2, "disagree": 0, "too_close_to_tell": 1}}, "HSE06-D3(BJ) against r²SCAN+rVV10": {"on_each_member's_sign": {"agree": 3, "disagree": 0}, "on_each_pair's_order": {"agree": 2, "disagree": 0, "too_close_to_tell": 1}, "mean_difference": 0.0, "mean_absolute_difference_as_percent_of_the_mean_size": 3.5, "mean_absolute_difference_in_changes_between_members_as_percent_of_their_mean_size": 5.2}, "rev-vdW-DF2 against r²SCAN+rVV10": {"on_each_member's_sign": {"agree": 3, "disagree": 0}, "on_each_pair's_order": {"agree": 2, "disagree": 0, "too_close_to_tell": 1}, "mean_difference": -0.167, "mean_absolute_difference_as_percent_of_the_mean_size": 21.6, "mean_absolute_difference_in_changes_between_members_as_percent_of_their_mean_size": 5.8}, "ωB97M-V against r²SCAN+rVV10": {"on_each_member's_sign": {"agree": 3, "disagree": 0}, "on_each_pair's_order": {"agree": 2, "disagree": 0, "too_close_to_tell": 1}, "mean_difference": 0.07, "mean_absolute_difference_as_percent_of_the_mean_size": 9.1, "mean_absolute_difference_in_changes_between_members_as_percent_of_their_mean_size": 3.2}, "RPBE against r²SCAN+rVV10": {"on_each_member's_sign": {"agree": 1, "disagree": 2}, "on_each_pair's_order": {"agree": 2, "disagree": 0, "too_close_to_tell": 1}, "mean_difference": -0.963, "mean_absolute_difference_as_percent_of_the_mean_size": 125.1, "mean_absolute_difference_in_changes_between_members_as_percent_of_their_mean_size": 36.1}}}]}